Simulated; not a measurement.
{"formula": "SrFeNb2N4", "space_group": "Cmcm", "property": "magnetic ground state among collinear orders", "method": {"name": "r²SCAN", "program": "dft", "known_error": "On metals of V to Ni other than oxides and halides in our tests, it told rightly whether a magnet has a net moment or is an antiferromagnet in 82 of 96, made strong magnets' net moments 14% too large on average, and gave moments to 13 of 22 that have no magnetic order. Its competing phases and elements may have used any of our builds. Put on one zero, their energies agreed within 0.13 meV per atom in nine of ten, but about one magnetic run in fifty ended in another state."}, "notes": ["The moments are spins alone, and a site's is that within a sphere whose radius is about 0.4 of its atom's shortest bond.", "A label such as N3 counts that element's sites, in the structure's order.", "Plain r²SCAN's moments in the antiferromagnetic metals that we tested were about right where the measured ones are large, but 1 to 2 μB too high where those are about 2 μB or less. Plain r²SCAN also gives moments, small or large, to many metals that have no magnetic order."], "caution": "Some of these results are doubtful; see the notes after them.", "structure": {"cell": {"a": 3.192, "b": 10.913, "c": 10.899}, "sites": [["Sr", "4c", 0, 0.1026, 0.25], ["Fe", "4c", 0, 0.8353, 0.25], ["Nb", "8f", 0, 0.3694, 0.0462], ["N", "4a", 0, 0, 0], ["N", "4c", 0, 0.4275, 0.25], ["N", "8f", 0, 0.2691, 0.6083]], "relaxed_in": "r²SCAN", "starting_structure": "a calculated one from the Alexandria database"}, "values": {"magnetic_order": "antiferromagnetic", "kind_of_order_is_decided_in_this_method": true, "net_moment_μB_per_formula_unit": 0.0, "site_moments_μB": {"Fe": [2.35, -2.35], "Nb": [0.06, -0.06], "N3": [0.06, -0.06]}, "list_of_orders": [{"order": "parallel spins", "energy_meV_per_magnetic_atom": 0}, {"order": "spins opposed in none of the Fe–Fe pairs at 3.23 Å, all at 5.69 Å and all at 6.56 Å", "energy_meV_per_magnetic_atom": 8.5}, {"order": "spins opposed in half of the Fe–Fe pairs at 3.23 Å, 1/4 at 5.69 Å and half at 6.56 Å", "energy_meV_per_magnetic_atom": 26}, {"order": "the ground state's order (spins opposed in all of the Fe–Fe pairs at 3.23 Å, half at 5.69 Å and half at 6.56 Å)", "energy_meV_per_magnetic_atom": 30}]}, "ground_state": {"method": "r²SCAN", "program": "dft", "energy_above_hull_meV_per_atom": 53}, "notes_on_the_results": {"notes": ["By their coarse meshes of k-points, the list's energies can be several meV off.", "Spins are opposed in all of the Fe–Fe pairs at 3.19 Å. The spins form alternating (111) layers, 2.9 Å apart.", "This is the lowest state found from 14 collinear starts. The list's distances and energies, per Fe, are from rougher runs with fewer k-points, on the structure relaxed from parallel spins. With the two compared states relaxed and with the full k-points, this state lies 10.2 meV per Fe below parallel spins. The list leaves out further states, from +32 up.", "By our own fit to the orders' energies, the couplings compete. So a non-collinear order, which this search leaves out, may be lower on the undistorted crystal, although this order's distortion can make up for that.", "In its magnetic order, a distortion shifts atoms by up to 0.03 Å, which is averaged out in the structure that is given.", "Without a U, r²SCAN may turn an insulating nitride with moments into a metal: in our tests HSE06 opened a gap of over 0.3 eV in 12 of 40 such metals."]}}